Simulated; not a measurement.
{"material": "amorphous SiO₂/largely crystalline HfO₂ with an oxide layer of 50% In and 50% La, at 10.9×10¹⁴ cations/cm²", "family": "thinner and thicker dipole layers between amorphous silica and largely crystalline hafnia", "design": {"dopant": "In", "codopant": "La", "share": 50, "cations": 12}, "added_cations_1e14_per_cm2": {"In": 5.44, "La": 5.44}, "method": "Learned potentials made this structure. NEP89 quenched the two films, and PET-MAD relaxed them, and then, with every mass set to 25 u, melted the middle of the stack at 5000 K, held it at 3200 K for 4.5 ps, cooled it to 1400 K in 9 ps and then to 100 K, and relaxed it. r²SCAN at 500 eV (PAW, Γ point, dipole correction) then relaxed it for up to 12 steps, towards 0.12 eV/Å. Atoms tagged 0 stayed where the potentials put them, and those tagged 2 moved as one body. The undoped stacks' and crystalline oxides' values were calculated beforehand in the DFT code, with the same PAW files. A threshold shift is the vacuum step of a blank, which is the same stack with a layer of HfO₂, less this stack's. The blank's layer has as many cations as this one. What HSE06 adds to the blank is taken from a blank with eight. No cell was tested for whether bonds still join the silica to the hafnia.", "check_against_measurements": "At this dose the method failed its check. With La, Al and Y, mean shifts from the blank were 0.37 V off, where predicting no shift gives 0.29, though the three came out in the measured order. From the stack with no layer, which wasn't the check's zero, they were 0.20 V off. The measured values were interpolated or scaled from other doses, and the other elements and quantities are unchecked at this one. No measured shift was compared for In. Measured with La alone, in other stacks: −55 mV for each 10¹⁴/cm² (Suarez-Segovia et al., IEEE Electron Device Letters), and −0.35 V from a cap of unknown dose (Sato et al., VLSI Symposium 2008).", "limits": "There is no silicon channel, gate metal or fixed charge, and the layer was put at the interface by hand. The potentials have no explicit long-range electrostatics. PET-MAD's energies favour large dipoles more than r²SCAN's do, so it probably exaggerates differences between layers. The slab's free faces can set its gap. The melt's height is fixed by an assumed volume for each oxide, which the added thickness mostly repeats.", "note": "This is one small glass. Its step scatters from glass to glass by 0.6 to 1.2 V, depending on the layer, so only the mean of many is a prediction. A state's shares are as the DFT code divides it among the atoms, and another division would give other shares.", "zero_of_the_shifts": "The blank only adds HfO₂ to HfO₂, which should shift nothing, yet its vacuum step lies 0.41 ± 0.05 V from that of the stack with no layer, for an unknown cause. So the zero of these shifts is unsure by about that much, and those from the blank were mostly more negative than the measured ones.", "threshold_shift_of_all_cells_V": {"mean": -0.712, "standard_error": 0.066, "cells": 126, "mean_from_the_stack_with_no_layer": -0.309}, "r2SCAN": {"vacuum_step_hafnia_less_silica_eV": -0.518, "slab_gap_eV": 3.025, "highest_filled_state_shares": {"O": 0.95, "Si": 0.0, "Hf": 0.05, "In": 0.0, "La": 0.0}, "lowest_empty_state_shares": {"O": 0.51, "Si": 0.05, "Hf": 0.0, "In": 0.41, "La": 0.03}, "threshold_shift_V": -1.311, "largest_force_left_eV_per_angstrom": 0.48, "dopants": {"In": {"effective_coordination_number": 4.86, "oxygen_bond_angstrom": 2.139, "share_of_its_oxygens_on_Si": 0.76, "share_of_its_oxygens_on_Hf": 0.12}, "La": {"effective_coordination_number": 5.68, "oxygen_bond_angstrom": 2.451, "share_of_its_oxygens_on_Si": 0.48, "share_of_its_oxygens_on_Hf": 0.44}}, "Si_O_Si_bridges": 36, "oxygens_on_one_Si": 23, "O_O_bonds": 0}, "structure_from_the_learned_potentials": {"cell_angstrom": [10.5, 10.5, 31.0], "elements": "O Si O O O O Si O O O Si O O O Si O O Si O Si O Si O O O Si O Si Si O Si Si O O O O Si O O O O O Si O O O O O Si Si Si Si O O O O O O O O Si O O Si Si Si O O Si O Si O O Hf O Hf Hf Hf Hf O Hf O Hf Hf O O Hf O Hf O Hf O Hf O O Hf O O O Hf O Hf O O O O O O O O O O Hf O O O O O O O O O O O Hf Hf Hf O Hf O O Hf O O O O Hf O Hf O Hf O O O In O O In O O La O O O In O O O La La In O O O O In O La In La O O La O", "tags": "010100001001101001000101011101000010001111011110110101011011111010010011112211221221121212112222111112212221122121222111122212211112121112222121111111111111111111111111111111", "positions_angstrom": [[2.121, 7.28, 5.425], [6.247, 9.363, 9.989], [10.264, 1.556, 8.16], [5.146, 3.587, 14.456], [2.691, 8.242, 7.914], [8.355, 8.876, 6.98], [4.831, 10.38, 6.309], [0.05, 10.174, 6.199], [4.03, 2.647, 16.646], [6.27, 8.581, 8.547], [0.687, 0.964, 6.936], [1.227, 7.818, 15.7], [1.632, 2.433, 9.851], [10.127, 7.461, 5.796], [1.244, 7.962, 11.452], [0.096, 8.623, 8.212], [5.405, 4.219, 6.575], [5.195, 4.407, 10.039], [1.073, 3.748, 7.765], [0.381, 2.865, 8.919], [3.674, 9.359, 5.73], [9.683, 2.706, 11.466], [3.021, 3.514, 5.902], [7.111, 8.569, 11.114], [0.8, 4.905, 5.441], [6.936, 4.756, 16.984], [7.669, 5.467, 15.654], [4.418, 4.057, 15.826], [0.868, 6.426, 6.009], [6.074, 3.014, 9.907], [1.425, 3.586, 6.19], [3.498, 0.993, 8.531], [4.831, 1.484, 5.835], [4.603, 10.494, 7.901], [6.733, 0.449, 10.151], [6.742, 6.724, 6.818], [9.913, 8.779, 6.75], [4.023, 2.496, 8.133], [3.535, 0.978, 10.234], [3.7, 3.861, 10.387], [1.005, 10.052, 13.992], [9.88, 3.492, 10.018], [6.857, 8.356, 7.062], [1.864, 7.035, 12.618], [0.841, 2.358, 15.077], [8.037, 2.668, 11.54], [5.668, 5.19, 11.341], [1.055, 6.288, 7.627], [10.21, 3.309, 14.385], [7.889, 6.368, 14.324], [1.317, 7.613, 8.517], [1.03, 9.469, 15.493], [0.813, 2.128, 5.786], [2.391, 10.113, 16.106], [2.126, 0.716, 7.679], [5.35, 5.055, 16.726], [2.95, 4.732, 15.679], [6.137, 9.443, 6.066], [6.002, 1.705, 12.409], [1.41, 7.164, 10.042], [3.549, 10.038, 11.305], [10.176, 1.197, 11.438], [7.786, 7.246, 21.712], [5.452, 5.758, 7.188], [6.681, 1.907, 10.947], [3.242, 7.932, 6.397], [4.287, 6.706, 6.581], [4.701, 9.227, 10.514], [4.372, 2.923, 6.59], [5.309, 5.519, 8.795], [2.844, 2.593, 10.871], [6.721, 7.419, 13.817], [4.205, 2.043, 21.593], [7.739, 5.776, 20.211], [2.475, 3.412, 23.554], [4.226, 4.826, 24.04], [4.251, 5.964, 19.999], [9.461, 3.161, 21.421], [4.225, 10.073, 24.053], [5.98, 5.938, 23.76], [6.048, 8.398, 21.514], [9.474, 3.408, 23.558], [0.725, 4.824, 24.04], [2.432, 8.377, 21.497], [4.214, 7.058, 18.194], [2.475, 0.686, 23.757], [9.456, 8.416, 21.43], [4.224, 8.7, 25.525], [0.706, 0.617, 20.375], [7.721, 3.451, 25.512], [4.164, 0.517, 20.129], [4.165, 4.584, 21.843], [9.476, 2.158, 25.142], [2.474, 8.66, 23.57], [4.222, 3.454, 25.511], [0.726, 10.072, 24.053], [0.075, 4.746, 15.145], [7.793, 9.82, 21.896], [2.397, 1.725, 19.799], [0.668, 5.829, 20.148], [5.815, 1.784, 19.652], [7.727, 4.824, 24.043], [0.725, 6.258, 25.571], [8.355, 10.358, 13.967], [4.226, 1.015, 25.57], [5.972, 3.414, 23.556], [5.973, 8.661, 23.57], [0.788, 4.567, 21.831], [7.703, 4.535, 21.883], [0.726, 1.014, 25.572], [0.728, 3.452, 25.51], [9.439, 7.079, 19.721], [2.476, 7.405, 25.149], [2.347, 7.056, 19.915], [7.731, 6.258, 25.573], [9.475, 0.681, 23.762], [5.977, 0.686, 23.759], [0.649, 7.28, 21.679], [9.473, 4.539, 19.973], [7.664, 2.061, 21.469], [0.729, 9.816, 21.95], [9.477, 5.936, 23.755], [9.473, 8.658, 23.568], [4.225, 6.259, 25.569], [5.898, 3.186, 21.352], [7.724, 10.072, 24.055], [5.976, 2.162, 25.14], [7.638, 5.719, 18.091], [2.511, 3.228, 21.37], [4.365, 10.309, 18.186], [0.748, 2.055, 21.762], [2.476, 2.162, 25.139], [4.165, 9.808, 21.845], [2.474, 5.938, 23.755], [7.734, 8.39, 16.511], [9.542, 9.794, 19.938], [7.827, 0.564, 20.07], [7.726, 1.013, 25.575], [9.477, 7.404, 25.149], [0.726, 8.699, 25.525], [5.977, 7.407, 25.151], [4.242, 7.294, 21.547], [7.721, 8.698, 25.526], [6.131, 7.116, 19.885], [5.773, 1.567, 17.435], [6.118, 0.349, 15.661], [7.55, 0.365, 18.026], [0.785, 6.418, 14.176], [2.118, 9.351, 11.161], [9.597, 1.782, 19.84], [6.034, 8.57, 17.952], [3.946, 10.336, 12.807], [5.907, 4.609, 19.924], [2.304, 9.693, 19.916], [6.832, 6.691, 11.81], [10.223, 8.38, 11.724], [8.704, 2.756, 14.618], [2.642, 2.349, 12.387], [6.193, 9.85, 13.644], [1.61, 3.855, 17.249], [6.994, 3.292, 13.608], [7.841, 5.273, 13.079], [9.306, 7.119, 14.479], [2.514, 4.507, 19.726], [7.108, 3.184, 17.099], [9.914, 10.137, 12.688], [0.764, 5.785, 18.022], [2.546, 8.435, 17.894], [8.301, 10.402, 16.103], [2.888, 1.374, 14.461], [6.094, 9.755, 20.054], [10.311, 3.538, 12.727], [9.478, 7.06, 17.06], [10.257, 9.724, 16.48]]}, "structure_after_r2SCAN": {"cell_angstrom": [10.5, 10.5, 31.0], "elements": "O Si O O O O Si O O O Si O O O Si O O Si O Si O Si O O O Si O Si Si O Si Si O O O O Si O O O O O Si O O O O O Si Si Si Si O O O O O O O O Si O O Si Si Si O O Si O Si O O Hf O Hf Hf Hf Hf O Hf O Hf Hf O O Hf O Hf O Hf O Hf O O Hf O O O Hf O Hf O O O O O O O O O O Hf O O O O O O O O O O O Hf Hf Hf O Hf O O Hf O O O O Hf O Hf O Hf O O O In O O In O O La O O O In O O O La La In O O O O In O La In La O O La O", "tags": "010100001001101001000101011101000010001111011110110101011011111010010011112211221221121212112222111112212221122121222111122212211112121112222121111111111111111111111111111111", "positions_angstrom": [[2.121, 7.28, 5.425], [6.348, 9.414, 9.966], [10.264, 1.556, 8.16], [4.869, 4.044, 14.143], [2.691, 8.242, 7.914], [8.355, 8.876, 6.98], [4.831, 10.38, 6.309], [0.05, 10.174, 6.199], [3.769, 3.553, 16.457], [6.27, 8.581, 8.547], [0.687, 0.964, 6.936], [0.985, 8.318, 15.418], [1.677, 2.442, 9.787], [10.127, 7.461, 5.796], [1.35, 8.022, 11.393], [0.096, 8.623, 8.212], [5.405, 4.219, 6.575], [5.229, 4.4, 10.008], [1.073, 3.748, 7.765], [0.381, 2.865, 8.919], [3.674, 9.359, 5.73], [9.626, 2.726, 11.394], [3.021, 3.514, 5.902], [7.311, 8.584, 10.963], [0.8, 4.905, 5.441], [6.686, 5.566, 16.701], [7.782, 5.972, 15.529], [4.174, 4.803, 15.397], [0.868, 6.426, 6.009], [6.148, 3.065, 9.741], [1.425, 3.586, 6.19], [3.498, 0.993, 8.531], [4.831, 1.484, 5.835], [4.603, 10.494, 7.901], [6.811, 0.502, 10.051], [6.742, 6.724, 6.818], [9.913, 8.779, 6.75], [4.023, 2.496, 8.133], [3.576, 1.007, 10.235], [3.748, 3.86, 10.376], [0.827, 10.478, 13.646], [9.901, 3.576, 9.987], [6.857, 8.356, 7.062], [1.987, 7.2, 12.606], [0.895, 2.657, 15.142], [7.996, 2.684, 11.512], [5.717, 5.185, 11.301], [1.055, 6.288, 7.627], [10.187, 3.438, 14.369], [8.024, 6.469, 14.024], [1.317, 7.613, 8.517], [0.826, 9.954, 15.138], [0.813, 2.128, 5.786], [2.184, 10.531, 15.83], [2.126, 0.716, 7.679], [5.198, 5.88, 16.096], [2.702, 5.516, 15.248], [6.137, 9.443, 6.066], [5.809, 1.83, 12.183], [1.498, 7.151, 10.023], [3.628, 10.101, 11.353], [10.113, 1.243, 11.123], [7.539, 8.067, 21.335], [5.452, 5.758, 7.188], [6.672, 1.966, 10.838], [3.242, 7.932, 6.397], [4.287, 6.706, 6.581], [4.866, 9.312, 10.658], [4.372, 2.923, 6.59], [5.309, 5.519, 8.795], [2.859, 2.615, 10.829], [6.819, 7.479, 13.505], [3.928, 2.838, 21.12], [7.478, 6.608, 19.848], [2.22, 4.233, 23.147], [3.97, 5.647, 23.633], [4.032, 6.747, 19.724], [9.216, 3.961, 21.014], [3.97, 10.895, 23.646], [5.724, 6.759, 23.352], [5.786, 9.232, 21.136], [9.219, 4.23, 23.151], [0.47, 5.645, 23.633], [2.193, 9.192, 21.111], [4.0, 7.732, 17.84], [2.22, 1.507, 23.35], [9.202, 9.236, 21.032], [3.969, 9.521, 25.118], [0.464, 1.395, 19.936], [7.466, 4.272, 25.106], [3.924, 1.314, 19.671], [3.895, 5.382, 21.439], [9.221, 2.979, 24.735], [2.219, 9.481, 23.163], [3.967, 4.275, 25.104], [0.471, 10.893, 23.646], [-0.065, 4.938, 14.998], [7.535, 10.646, 21.476], [2.117, 2.522, 19.29], [0.368, 6.632, 19.763], [5.632, 2.566, 19.31], [7.472, 5.645, 23.636], [0.47, 7.079, 25.164], [8.215, 10.75, 13.505], [3.971, 1.836, 25.163], [5.717, 4.235, 23.149], [5.718, 9.483, 23.163], [0.518, 5.366, 21.42], [7.455, 5.341, 21.485], [0.471, 1.835, 25.165], [0.473, 4.274, 25.104], [9.166, 7.885, 19.325], [2.22, 8.226, 24.742], [2.138, 7.748, 19.647], [7.476, 7.079, 25.166], [9.22, 1.502, 23.355], [5.722, 1.508, 23.352], [0.377, 8.099, 21.266], [9.192, 5.338, 19.553], [7.441, 2.866, 21.09], [0.499, 10.63, 21.529], [9.222, 6.757, 23.348], [9.218, 9.479, 23.161], [3.97, 7.08, 25.162], [5.669, 3.967, 20.958], [7.469, 10.893, 23.648], [5.721, 2.983, 24.733], [7.21, 6.719, 17.738], [2.242, 4.008, 20.965], [4.28, 11.254, 17.675], [0.511, 2.841, 21.326], [2.221, 2.984, 24.732], [3.913, 10.634, 21.42], [2.219, 6.76, 23.348], [7.241, 9.318, 15.809], [9.305, 10.593, 19.523], [7.584, 1.378, 19.673], [7.471, 1.834, 25.168], [9.222, 8.226, 24.742], [0.47, 9.521, 25.118], [5.722, 8.228, 24.744], [4.0, 8.115, 21.24], [7.466, 9.519, 25.12], [5.838, 7.917, 19.575], [5.621, 2.372, 17.079], [6.121, 1.569, 15.05], [7.355, 1.101, 17.613], [0.987, 6.561, 14.212], [2.239, 9.387, 11.053], [9.352, 2.584, 19.431], [5.785, 9.326, 17.604], [3.939, 10.414, 12.873], [5.669, 5.396, 19.548], [2.101, 10.441, 19.461], [6.944, 6.676, 11.571], [10.303, 8.395, 11.532], [8.681, 2.834, 14.72], [2.547, 2.429, 12.333], [6.239, 9.836, 13.656], [1.5, 4.428, 17.072], [6.729, 3.192, 13.654], [7.888, 5.227, 12.982], [9.398, 7.308, 14.145], [2.242, 5.242, 19.314], [6.857, 4.03, 17.055], [9.775, 10.154, 12.318], [0.553, 6.65, 17.646], [2.155, 8.83, 17.548], [8.242, 11.369, 15.674], [3.023, 1.749, 14.42], [5.824, 10.549, 19.638], [10.252, 3.446, 12.715], [9.17, 7.858, 16.611], [9.999, 10.223, 16.077]]}, "run_times": ["melt and quench of 2 cells with the learned potential PET-MAD, 64 runs (174 atoms): 2,218 to 4,965 s each on 4 vCPUs (AMD EPYC, Intel Xeon).", "r²SCAN relaxation, 128 runs (174 atoms): 149 to 1,180 s each on 16 vCPUs (AMD EPYC, Intel Xeon).", "HSE06 single point, 4 runs (174 atoms): 470 to 795 s each on 16 vCPUs (AMD EPYC, Intel Xeon)."]}